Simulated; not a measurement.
{"formula": "BaCdV2O7", "space_group": "Pnma", "property": "relaxed structure and formation energy", "method": {"name": "r²SCAN", "program": "dft", "known_error": "On oxides and halides in our tests, it missed measured formation enthalpies by 0.07 eV per atom and volumes by 1% on average. Its competing phases and elements may have used any of our builds. Put on one zero, their energies agreed within 0.13 meV per atom in nine of ten, but about one magnetic run in fifty ended in another state."}, "notes": ["A learned potential took the relaxation's first steps, and DFT finished it. No distortion of lower symmetry was looked for, except any that an order of spins or orbitals brings, so the crystal may be unstable against one.", "The hull is built from a list of measured and predicted phases of these elements, in the same method. Most of those were relaxed by a learned potential and then loosely by DFT, which in a few left the potential's cell as it was.", "In our tests the cohesive energies of 22 transition metals missed by 0.4 eV per atom on average, and a compound carries its elements' errors in proportion.", "A label such as V1 counts that element's sites, in the structure's order.", "The formation energy is relative to bcc Ba, hcp Cd, bcc V and O₂ molecules.", "Our list of phases has no other structure of this formula, so none was compared.", "In our tests on thirteen oxides of pentavalent V, the gap in r²SCAN was from 13% narrower than the measured one to 30% wider, and more often wider."], "structure": {"cell": {"a": 15.404, "b": 5.699, "c": 7.437}, "sites": [["Ba", "4c", 0.2133, 0.25, 0.1425], ["Cd", "4c", 0.4489, 0.25, 0.3823], ["V", "4c", 0.1413, 0.25, 0.6656], ["V", "4c", 0.44, 0.25, 0.8022], ["O", "4c", 0.0354, 0.25, 0.5607], ["O", "4c", 0.2231, 0.25, 0.5214], ["O", "4c", 0.3492, 0.25, 0.9178], ["O", "8d", 0.0578, 0.5108, 0.1615], ["O", "8d", 0.1509, 0.0111, 0.8005]], "relaxed_in": "r²SCAN", "before_relaxation": {"source": "a calculated one from the Materials Project", "space_group": "Pnma", "cell": {"a": 15.662, "b": 5.799, "c": 7.642}, "sites": [["Ba", "4c", 0.2147, 0.25, 0.1403], ["Cd", "4c", 0.4491, 0.25, 0.3825], ["V", "4c", 0.1403, 0.25, 0.6662], ["V", "4c", 0.4387, 0.25, 0.7974], ["O", "4c", 0.0338, 0.25, 0.5666], ["O", "4c", 0.2204, 0.25, 0.518], ["O", "4c", 0.3479, 0.25, 0.9132], ["O", "8d", 0.0591, 0.509, 0.1585], ["O", "8d", 0.1512, 0.0094, 0.7992]]}}, "values": {"formation_energy_eV_per_atom": -2.609, "energy_above_hull_meV_per_atom": 2, "cohesive_energy_eV_per_atom": 5.55, "band_gap_eV": 3.52, "gap_is_direct": true, "least_direct_gap_eV": 3.52, "density_g_per_cm3": 4.72, "volume_Å3_per_atom": 14.84, "magnetic_order": "none", "dimensions_of_bonding": 3, "is_polar": false, "nearest_neighbours_Å": {"V–O": 1.64, "Cd–O": 2.22, "Ba–O": 2.68}, "neighbours": {"Ba": "10 O at 2.68 to 3.15 Å [2 more O at 3.64 Å]", "Cd": "6 O (2 at 2.22, 2 at 2.26 and 2 at 2.49 Å) [CdO₆ trigonal prism]", "V1 and V2": "4 O at 1.64 to 1.81 Å [VO₄ tetrahedron, angles 105 to 114°]", "O1": "2 V at 1.79 and 1.81 Å (120° apart)", "O2": "1 V at 1.65 Å and 3 Ba (1 at 2.82 and 2 at 3.15 Å)", "O3": "1 V at 1.64 Å and 1 Ba at 2.68 Å", "O4": "1 V at 1.72 Å, 2 Cd at 2.26 and 2.49 Å and 1 Ba at 2.82 Å", "O5": "1 V at 1.70 Å, 1 Cd at 2.22 Å (V–O–Cd 130°) and 2 Ba at 2.82 and 3.04 Å"}, "shortest_distances_of_other_pairs_Å": {"V–V": 3.11, "Cd–V": 3.13, "Ba–V": 3.63, "Cd–Cd": 3.7}, "lowest_mixture_of_other_formulas": [{"formula": "Ba2V2O7", "space_group": "P-1", "share_of_atoms": 0.5, "formation_energy_eV_per_atom": -3.049, "structure_is_from": "the Materials Project"}, {"formula": "Cd2V2O7", "space_group": "C2/m", "share_of_atoms": 0.5, "formation_energy_eV_per_atom": -2.172, "structure_is_from": "the Materials Project"}], "energy_above_that_mixture_meV_per_atom": 2}, "notes_on_the_results": {"notes": ["Through its 10 O, Ba shares edges with 4 Ba, 4 Cd and 3 V, and corners with 2 Ba and 4 V. Through its 6 O, Cd shares edges with 4 Ba, 2 Cd and 1 V, and corners with 4 V. Through its 4 O, V1 shares edges with 3 Ba, and corners with 1 Ba, 2 Cd and 1 V (V–O–V 120°). Through its 4 O, V2 shares an edge with 1 Cd, and corners with 3 Ba, 2 Cd and 1 V (V–O–V 120°).", "The relaxed crystal is itself among the listed phases, one from the Materials Project, and the Materials Project or the COD lists a sample in its space group.", "No moments survive from a start with parallel spins.", "The band gap is direct, at Γ."]}, "run_times": {"relaxation_and_ground_state": ["The learned potential PET-OMat, first guess at the structure, which DFT may not use (44 atoms): 13 s on 4 vCPUs (AMD EPYC).", "r²SCAN single point, 2 runs (44 atoms): 14 s (60 k-points) and 16 s (18 k-points, spin-polarised) on 16 vCPUs (Intel Xeon).", "r²SCAN relaxation (44 atoms, 18 k-points, 8 steps): 34 s on 16 vCPUs (Intel Xeon).", "r²SCAN single point with band energies, 2 runs (44 atoms, 18 k-points): 16 s (bands at 36 k-points) and 19 s (bands at 4 k-points) on 16 vCPUs.", "Together these used 27 vCPU-minutes."]}}